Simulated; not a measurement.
{"formula": "NdPt2", "space_group": "Fd-3m", "property": "relaxed structure and ground state", "method": {"name": "PBE0", "program": "our DFT code", "in_general": "The crystal is relaxed with density functional theory in our DFT code, a plane-wave PAW code, using PBE0, a hybrid functional with a quarter of exact exchange, with spin. DFT starts from a learned potential's guess (PET-MAD or PET-OMat) where that lies near the starting structure, and from the starting structure too where the guess goes far. A few collinear magnetic orders are tried wherever a moment survives, and the relaxation keeps the starting symmetry unless such an order lowers it. All this is at 0 K, for perfectly ordered crystals, without zero-point energy, spin–orbit coupling, a Hubbard U or long-range dispersion forces. Here r²SCAN relaxes each crystal first and searches its magnetic orders. PBE0 then relaxes it again on a coarser k-mesh, and its energy is corrected to the usual mesh by the change that r²SCAN shows between the two. In HSE06, where we tested it, that leaves an error of about 2 meV per atom in an insulator, and up to 20 in a metal. Where both functionals give a crystal no moments and a gap of over 0.15 eV, and r²SCAN shows that the coarser mesh displaces its structure, that is corrected in the same way.", "caveats": ["Holding 4f in the core can leave false steps in formation energy against La and Lu, which keep it in the valence. We haven't measured them in PBE0. A frozen 4f shell overstates the lanthanides' contraction. In our r²SCAN tests against measured cells, insulators' volumes were typically 2% too large with Pr or Nd and 1 to 2% too small with Dy to Tm, against 0.5% too large with Y, La or Lu.", "Our PAW files hold the 4f electrons of Nd in the core, as those of a trivalent ion, so its 4f moments and levels are left out unless a method treats that shell by name."]}, "notes": ["Nd is calculated as trivalent, with its 4f electrons held in the core, so their moment and levels are left out. Its PAW file is pslibrary's, regenerated by Quantum ESPRESSO 7.5's atomic code with an added f projector that was set by agreement with VASP.", "Holding 4f in the core can leave false steps in formation energy against La and Lu, which keep it in the valence. We haven't measured them in PBE0. A frozen 4f shell overstates the lanthanides' contraction. In our r²SCAN tests against measured cells, insulators' volumes were typically 2% too large with Pr or Nd and 1 to 2% too small with Dy to Tm, against 0.5% too large with Y, La or Lu.", "PBE0 began from r²SCAN's result, and ran on a coarser k-mesh. Its energy is corrected to the usual mesh by the change that r²SCAN shows between the two, which in a metal leaves it uncertain by 5 to 20 meV per atom."], "structure": {"origin_choice": 2, "cell": {"a": 7.741}, "sites": [["Nd", "8a", 0.125, 0.125, 0.125], ["Pt", "16d", 0.5, 0.5, 0.5]], "relaxed_in": "PBE0", "starting_structure": "a measured one from the Crystallography Open Database", "before_relaxation": {"space_group": "Fd-3m", "origin_choice": 2, "cell": {"a": 7.694}, "sites": [["Nd", "8a", 0.125, 0.125, 0.125], ["Pt", "16d", 0.5, 0.5, 0.5]]}}, "values": {"volume_Å3_per_atom": 19.32, "density_g_per_cm3": 15.31, "formation_energy_eV_per_atom": -1.195, "band_gap_eV": 0.0, "magnetic_order_without_4f_moments": "none"}, "measured": ["Measured at an unlisted temperature: a = 7.694 Å (Compton and Matthias, Acta Crystallographica 12, 651, 1959; COD 2310887). The relaxed volume is 1.8% larger."], "notes_on_the_results": {"notes": ["Relaxed NdPt₂: space group Fd-3m, 6 atoms in the primitive cell, 19.32 Å³ per atom, 15.31 g/cm³", "Neighbours: Nd has 12 Pt at 3.21 Å and 4 Nd at 3.35 Å. Pt has 6 Pt at 2.74 Å and 6 Nd at 3.21 Å [icosahedron].", "Formation energy: −1.195 eV per atom, from double hcp Nd (space group P6_3/mmc; another order or stacking of that metal may lie slightly lower) and fcc Pt (space group Fm-3m, ferromagnetic in the lowest state that our search found in PBE0, unlike the real metal).", "Magnetism: no moments. Nd's 4f moment is left out, since its 4f electrons are held in the core. No lower state with moments came from a search in r²SCAN, or from a start with high spins in PBE0.", "r²SCAN had relaxed the crystal to 19.45 Å³ per atom.", "Band gap (PBE0): none, so it is a metal."]}, "run_times": {"this_calculation": ["The learned potential PET-OMat, first guess at the structure, which DFT may not use (6 atoms): 8 s on 4 vCPUs (Intel Xeon).", "Our DFT code, r²SCAN single point, 7 runs (6 atoms): from 3 s (5×5×5 k-mesh) to 6 s (9×9×9 k-mesh) on 4 vCPUs (AMD EPYC), summing to 36 s.", "Our DFT code, r²SCAN relaxation (6 atoms, 7×7×7 k-mesh, 4 steps): 7 s on 4 vCPUs (AMD EPYC).", "Our DFT code, PBE0 single point, 3 runs (6 atoms, 5×5×5 k-mesh): from 23 s to 84 s (spin-polarised) on 16 vCPUs (AMD EPYC), summing to 2.5 min.", "Our DFT code, PBE0 relaxation (6 atoms, 5×5×5 k-mesh, 4 steps): 59 s on 16 vCPUs (AMD EPYC).", "Together these used 59 vCPU-minutes."]}}